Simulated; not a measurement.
{"formula": "TmNi2B2C", "space_group": "I4/mmm", "property": "relaxed structure and ground state", "method": {"name": "r²SCANh", "program": "our DFT code", "in_general": "The crystal is relaxed with density functional theory in our DFT code, a plane-wave PAW code, using r²SCANh, a hybrid of r²SCAN with a tenth of exact exchange, with spin. DFT starts from a learned potential's guess (PET-MAD or PET-OMat) where that lies near the starting structure, and from the starting structure too where the guess goes far. A few collinear magnetic orders are tried wherever a moment survives, and the relaxation keeps the starting symmetry unless such an order lowers it. All this is at 0 K, for perfectly ordered crystals, without zero-point energy, spin–orbit coupling, a Hubbard U or long-range dispersion forces. Here r²SCAN relaxes each crystal first and searches its magnetic orders. r²SCANh then relaxes it again on a coarser k-mesh, and its energy is corrected to the usual mesh by the change that r²SCAN shows between the two. That leaves an error of about 2 meV per atom in an insulator, and up to 20 in a metal. Where both functionals give a crystal no moments and a gap of over 0.15 eV, and r²SCAN shows that the coarser mesh displaces its structure, that is corrected in the same way.", "caveats": ["Elemental Ni's magnetic order and energy are in doubt, since its d orbitals have several states. In our tests in HSE06, a ferromagnet of lower symmetry lay 0.05 eV per atom below the cubic one that was compared.", "Holding 4f in the core can leave false steps in formation energy against La and Lu, which keep it in the valence. We haven't measured them in r²SCANh. A frozen 4f shell overstates the lanthanides' contraction. In our r²SCAN tests against measured cells, insulators' volumes were typically 2% too large with Pr or Nd and 1 to 2% too small with Dy to Tm, against 0.5% too large with Y, La or Lu.", "Our PAW files hold the 4f electrons of Tm in the core, as those of a trivalent ion, so its 4f moments and levels are left out unless a method treats that shell by name."]}, "notes": ["Tm is calculated as trivalent, with its 4f electrons held in the core, so their moment and levels are left out. Its PAW file is pslibrary's, regenerated by Quantum ESPRESSO 7.5's atomic code with an added f projector that was set by agreement with VASP.", "Holding 4f in the core can leave false steps in formation energy against La and Lu, which keep it in the valence. We haven't measured them in r²SCANh. A frozen 4f shell overstates the lanthanides' contraction. In our r²SCAN tests against measured cells, insulators' volumes were typically 2% too large with Pr or Nd and 1 to 2% too small with Dy to Tm, against 0.5% too large with Y, La or Lu.", "r²SCANh began from r²SCAN's result, and ran on a coarser k-mesh. Its energy is corrected to the usual mesh by the change that r²SCAN shows between the two, which in a metal leaves it uncertain by 5 to 20 meV per atom.", "Elemental Ni's magnetic order and energy are in doubt, since its d orbitals have several states. In our tests in HSE06, a ferromagnet of lower symmetry lay 0.05 eV per atom below the cubic one that was compared."], "values": {"volume_Å3_per_atom": 10.41, "density_g_per_cm3": 8.51, "formation_energy_eV_per_atom": -0.568, "band_gap_eV": 0.0, "magnetic_order_without_4f_moments": "ferromagnetic", "net_spin_moment_without_4f_moments_μB_per_formula_unit": 0.37, "largest_atomic_spin_moment_without_4f_moments_μB": 0.17}, "structure": {"cell": {"a": 3.464, "c": 10.412}, "sites": [["Tm", "2a", 0, 0, 0], ["Ni", "4d", 0, 0.5, 0.25], ["B", "4e", 0, 0, 0.3576], ["C", "2b", 0, 0, 0.5]], "relaxed_in": "r²SCANh", "starting_structure": "a calculated one from the Materials Project", "before_relaxation": {"space_group": "I4/mmm", "cell": {"a": 3.493, "c": 10.482}, "sites": [["Tm", "2a", 0, 0, 0], ["Ni", "4d", 0, 0.5, 0.25], ["B", "4e", 0, 0, 0.358], ["C", "2b", 0, 0, 0.5]]}}, "notes_on_the_results": {"notes": ["Relaxed TmNi₂B₂C: space group I4/mmm, 6 atoms in the primitive cell, 10.41 Å³ per atom, 8.51 g/cm³", "Neighbours: Tm has 4 C at 2.45 Å, 8 B at 2.86 Å, 8 Ni at 3.13 Å and 4 Tm at 3.46 Å. Ni has 4 B at 2.06 Å, 4 Ni at 2.45 Å and 4 Tm at 3.13 Å [NiB₄ tetrahedron, angles 107 to 114°]. B has 1 C at 1.48 Å and 4 Ni at 2.06 Å. C has 2 B at 1.48 Å (180° apart) and 4 Tm at 2.45 Å.", "Formation energy: −0.568 eV per atom, from hcp Tm (space group P6_3/mmc, with weak ferromagnetic 5d moments in r²SCANh), ferromagnetic fcc Ni (space group Fm-3m), α-rhombohedral B (space group R-3m) and graphite (space group P6_3/mmc).", "Magnetism: ferromagnetic, with a net moment of 0.37 μB per formula unit (μ₀M = 0.069 T). The moments within atomic spheres, whose radii are about 0.4 of each atom's shortest bond and so grow with it, are Ni 0.17 μB. Tm's 4f moment is left out, since its 4f electrons are held in the core. r²SCAN gives smaller moments or none. These came from a start with parallel high spins in r²SCANh, which ended 3 meV per atom below its run from r²SCAN's state, before any atom moved. Opposed spins of that size weren't tried, so they may lie lower.", "r²SCAN had relaxed the crystal to 10.49 Å³ per atom.", "Band gap (r²SCANh): none, so it is a metal."]}, "run_times": {"this_calculation": ["Our DFT code, r²SCAN single point, 17 runs: from 6 s (6 atoms, 512 k-points, light settings) to 23 s (6 atoms, 1,600 k-points, spin-polarised) on 4 vCPUs, summing to 3.3 min.", "Our DFT code, r²SCAN relaxation (6 atoms, 576 k-points, 6 steps): 11 s on 4 vCPUs (AMD EPYC).", "Our DFT code, r²SCANh single point, 3 runs (6 atoms, 243 k-points): from 29 s to 91 s (spin-polarised) on 16 vCPUs, summing to 3.3 min.", "Our DFT code, r²SCANh relaxation, 2 runs (6 atoms, 243 k-points): 2.4 min (6 steps) and 3.5 min (spin-polarised, 5 steps) on 16 vCPUs.", "Together these used 2.7 vCPU-hours."]}}